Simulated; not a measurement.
{"property": "how strain changes a hop's barrier", "host": "hexagonal La2O3", "formula": "La2O3", "defect": "an interstitial Si", "symbol": "Si_i", "method": "Plane-wave PAW DFT, in a supercell of 120 sites with one k-point away from Γ, Gaussian smearing of 0.01 eV and no symmetry, at 0 K and without vibrations, dispersion or spin–orbit coupling. The starts are the lowest form and the highest saddle of the lowest path for long-range travel that a search with elastic bands had found in r²SCAN, without strain and with an older build. r²SCAN relaxed the atoms to 0.005 eV/Å without strain, and to 0.01 at each strain of the series. The saddle, to twice those forces, came from a minimum-mode search that tested its curvature and order once but not its ends, and was mostly followed by relaxations across that mode and our own Newton steps along it. HSE06 and PBEsol each moved the atoms again, without strain. Each method has its own lattice and elastic constants, and its cutoff's middle is 570 eV in r²SCAN, 510 eV in HSE06 and 510 eV in PBEsol. Each relaxed cell was searched for lower electronic states. A strained one starts from the unstrained structure and magnetic order, so another form may come lower under strain. Dipoles come from the stress less the perfect supercell's, averaged over the defect's own symmetry.", "known_error": "This kind missed its check against measurements. The main methods missed five measured migration volumes, all small, by 93% of their mean size on average. Only one was in a host with a gap, germanium, where r²SCAN has the right sign but over twice the size. No saddle's anisotropy was checked. A migration volume can depend on the supercell's size, mostly in oxides and Ge. In r²SCAN a larger supercell changed 13 of 77 migration volumes by over 10% and 0.5 Å³, with a median of 19% among those. Ten of them were among the 32 in oxides, and two among the five in Ge.", "definitions": "Strain and stress are positive in tension. The conventional cell's a lies along x and its b in the plane of x and y, and tensors are listed as xx, yy, zz, yz, xz and xy. The elastic dipole is minus the formation energy's slope in the strain, with the atoms' chemical potentials fixed. The relaxation volume is that energy's slope in the pressure, where 1 Å³ is 6.24 meV/GPa. It's the crystal's change of volume at a fixed number of sites. An atom's listed neighbours are only its nearest, and may leave out bonds that are over about a tenth longer. The barrier is the saddle's energy over the lowest form's, which needn't lie beside it, and leaves out the defect's formation. The migration dipole is the saddle's less the mean over the lowest form's orientations, and a positive migration volume means that pressure raises the barrier. Under biaxial strain the crystal is a film on the named plane with a free face, and under uniaxial stress a bar along the named direction with free sides, both by linear elasticity. Slopes are for the printed orientation under each equivalent plane or direction. The series takes at each sign the one that lowers the energy most, as if the defect could turn, and does so for the form and the saddle separately, so it gives the easiest copy of this hop, which needn't be enough for long-range travel. The barrier's slopes hold only while a strain splits the lowest form's orientations by less than kT.", "notes": ["Another form lay within 0.15 eV of the lowest, and could fall below it under strain.", "This charge needn't be the stable one at a given Fermi level.", "Without strain, one such path runs only within one plane, or any equivalent one, and the search found none as low that spreads further."], "host_crystal": {"space_group": "P-3m1", "a_b_c_Å": {"r²SCAN": [3.935, 3.935, 6.127], "HSE06": [3.919, 3.919, 6.139], "PBEsol": [3.906, 3.906, 6.041]}, "volume_per_atom_Å3": {"r²SCAN": 16.43, "HSE06": 16.33, "PBEsol": 15.97}, "bulk_modulus_GPa": {"r²SCAN": 116, "HSE06": 117, "PBEsol": 117}, "elastic_constants_in_r²SCAN_GPa": {"C11": 212, "C12": 127, "C13": 85, "C14": 31, "C24": -31, "C33": 134, "C44": 64, "C56": 31, "C66": 43}, "band_gap_eV": {"r²SCAN": 4.23, "HSE06": 5.28, "PBEsol": 3.77}, "gap_under_pressure_meV_per_GPa": {"r²SCAN": 1.8, "HSE06": 5.2, "PBEsol": 2.1}}, "lowest_form": {"charge": 0, "net_spin_μB": 0, "structure_in_r²SCAN": {"point_group_within_0.1_Å": "2", "in_words": "One Si lies between the sites, with 2 O at 1.75 Å and 2 La at 2.73 to 2.74 Å. The host's other largest moves are O by 1.09 Å, O by 1.09 Å, La by 0.45 Å and La by 0.45 Å.", "nearest_atoms_Å": ["Si 0.00 0.00 0.00", "O 1.52 0.47 -0.73", "O -0.35 1.55 0.73", "La 1.83 0.54 1.96", "La -0.45 1.87 -1.95", "O 1.75 -1.84 1.98", "O -2.47 0.61 -1.97"]}, "Bader_charges_and_volumes_in_r²SCAN": "Si +0.78 e and 14.5 Å³; the perfect host's La +2.09 e and 18.8 Å³; the perfect host's O -1.39 e and 14.8 Å³", "elastic_dipole_eV": {"r²SCAN": [18.8, 19.5, 24.6, -2.3, 4.0, 0.6], "HSE06": [19.4, 20.5, 26.3, -2.4, 4.1, 1.0], "PBEsol": [17.4, 17.9, 22.6, -2.0, 3.4, 0.5]}, "relaxation_volume_Å3": {"r²SCAN": 31.2, "HSE06": 32.7, "PBEsol": 28.6}}, "saddle": {"charge": 0, "net_spin_μB": 0, "structure_in_r²SCAN": {"point_group_within_0.1_Å": "1", "in_words": "One Si has 2 O at 1.69 to 1.73 Å, 1 La at 2.65 Å and 3 La at 2.87 to 2.95 Å, and lies 0.73 Å from a site of O, which in the perfect crystal has 4 neighbours at a mean 2.39 Å. One O lies between the sites, with 1 Si at 1.69 Å, 2 La at 2.42 to 2.45 Å and 1 La at 2.70 Å. The host's other largest moves are O by 1.22 Å, La by 0.74 Å, La by 0.72 Å and O by 0.57 Å.", "nearest_atoms_Å": ["O -0.74 0.33 -0.23", "Si 0.74 -0.33 0.23", "O 1.73 -0.88 -1.08", "La 0.12 0.38 -2.49", "La -1.75 -1.05 1.53", "La 2.59 -1.20 1.91", "La 0.25 2.44 1.12", "O -1.75 -1.08 -2.40"]}, "Bader_charges_and_volumes_in_r²SCAN": "Si +0.79 e and 17.8 Å³; O -1.55 e and 13.9 Å³", "elastic_dipole_eV": {"r²SCAN": [18.0, 19.6, 27.7, -5.4, 7.9, 0.8], "HSE06": [18.8, 20.8, 29.3, -5.4, 8.3, 1.1], "PBEsol": [17.9, 18.9, 26.6, -5.2, 7.4, 0.5]}, "relaxation_volume_Å3": {"r²SCAN": 33.8, "HSE06": 35.1, "PBEsol": 32.5}}, "hop": {"largest_moves_between_its_ends": "Si by (1.3, 2.2, 0.0) Å, O by (0.1, -0.1, 1.1) Å and O by (-0.2, 0.0, -1.1) Å", "barrier_eV": {"r²SCAN": 1.05, "HSE06": 1.12, "PBEsol": 1.21}, "migration_dipole_eV": {"r²SCAN": [-1.1, 0.5, 3.1, -5.4, 7.9, 0.8], "HSE06": [-1.1, 0.9, 2.9, -5.4, 8.3, 1.1], "PBEsol": [0.3, 1.2, 4.0, -5.2, 7.4, 0.5]}, "migration_volume_Å3": {"r²SCAN": 2.6, "HSE06": 2.4, "PBEsol": 3.9}, "slopes_of_the_barrier": {"meV_per_%_of_biaxial_strain": {"(0 0 1)": {"r²SCAN": 46, "HSE06": 38, "PBEsol": 36}}, "meV_per_%_of_strain_under_uniaxial_stress": {"[1 0 0]": {"r²SCAN": -21, "HSE06": -27, "PBEsol": -24}, "[1 1 0]": {"r²SCAN": 67, "HSE06": 74, "PBEsol": 63}, "[0 1 0]": {"r²SCAN": -19, "HSE06": -28, "PBEsol": -18}}}, "classical_rates_with_an_assumed_prefactor_of_1e13_per_s": {"at_400_°C": {"log10_of_hops_per_s": {"r²SCAN": 5.2, "HSE06": 4.6, "PBEsol": 4.0}, "factor_at_1_GPa_of_pressure": {"r²SCAN": 0.76, "HSE06": 0.77, "PBEsol": 0.66}, "range_of_the_methods_in_decades": 1.2}}}, "agreement_of_the_methods": "Each of the defect's volumes and slopes has 3 methods. Of the 7 that aren't close to zero, they agree on every sign, and their range is a median 20% of the largest size.", "series_in_r²SCAN": {"hydrostatic_pressure": {"volume_change_%": [-1.5, 0.0, 1.5], "pressure_GPa": [1.79, 0.0, -1.68], "lowest_form": {"change_in_formation_energy_meV": [334, 0, -344], "mean_distance_from_Si_to_its_2_nearest_O_Å": [1.749, 1.749, 1.749]}, "saddle": {"change_in_formation_energy_meV": [366, 0, -369], "mean_distance_from_Si_to_its_2_nearest_O_Å": [1.707, 1.708, 1.709]}, "barrier_eV": [1.08, 1.048, 1.023]}, "biaxial_strain_on_(0 0 1)": {"strain_%": [-2.0, -1.0, 0.0, 1.0, 2.0], "stress_GPa": [-5.02, -2.41, 0.0, 2.2, 4.2], "volume_change_per_unit_strain": 0.73, "lowest_form": {"change_in_formation_energy_meV": [95, 58, 0, -82, -194], "mean_distance_from_Si_to_its_2_nearest_O_Å": [1.747, 1.748, 1.749, 1.75, 1.75]}, "saddle": {"change_in_formation_energy_meV": [-44, -1, 0, -53, -174], "mean_distance_from_Si_to_its_2_nearest_O_Å": [1.697, 1.702, 1.708, 1.714, 1.72]}, "barrier_eV": [0.91, 0.989, 1.048, 1.077, 1.068]}, "uniaxial_stress_along_[1 0 0]_unless_another_is_named": {"strain_%": [-1.0, 0.0, 1.0], "stress_GPa": [-0.89, 0.0, 0.87], "volume_change_per_unit_strain": 0.14, "lowest_form": {"direction": ["[1 1 0]", null, "[1 0 0]"], "change_in_formation_energy_meV": [-14, 0, -29], "mean_distance_from_Si_to_its_2_nearest_O_Å": [1.747, 1.749, 1.748]}, "saddle": {"direction": ["[1 1 0]", null, "[1 0 0]"], "change_in_formation_energy_meV": [-57, 0, -41], "mean_distance_from_Si_to_its_2_nearest_O_Å": [1.707, 1.708, 1.708]}, "barrier_eV": [1.005, 1.048, 1.036]}}, "run_times": ["r²SCAN relaxation and search for lower states of the perfect supercell, in the DFT code (120 atoms): 177 s on 8 vCPUs (AMD EPYC).", "r²SCAN relaxation and search for lower states, in the DFT code (121 atoms): 274 s on 8 vCPUs (Intel Xeon).", "r²SCAN relaxations and searches for lower states under strain of the perfect supercell, in the DFT code, 4 runs (120 atoms): 315 to 698 s each on 8 vCPUs (AMD EPYC).", "r²SCAN relaxations and searches for lower states under strain, in the DFT code (121 atoms): 2,675 s on 8 vCPUs (Intel Xeon).", "r²SCAN saddle search and search for lower states, in the DFT code (121 atoms): 1,539 s on 8 vCPUs (Intel Xeon).", "r²SCAN saddle searches and searches for lower states under strain, in the DFT code (121 atoms): 6,595 s on 8 vCPUs (Intel Xeon).", "HSE06 relaxation and search for lower states of the perfect supercell, in the DFT code (120 atoms): 48 s on one H200.", "HSE06 relaxation and search for lower states, in the DFT code (121 atoms): 32 s on one H100.", "HSE06 saddle search and search for lower states, in the DFT code (121 atoms): 47 s on one H100.", "PBEsol relaxation and search for lower states of the perfect supercell, in the DFT code (120 atoms): 154 s on 8 vCPUs (AMD EPYC).", "PBEsol relaxation and search for lower states, in the DFT code (121 atoms): 209 s on 8 vCPUs (AMD EPYC).", "PBEsol saddle search and search for lower states, in the DFT code (121 atoms): 257 s on 8 vCPUs (AMD EPYC)."]}